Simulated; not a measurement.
{"formula": "Y2MnSnO6", "space_group": "R3", "property": "altermagnetism and spin splitting", "method": {"name": "r²SCAN+U (U = 1.7 eV on Mn)", "program": "dft", "known_error": "Its classing of a given order agreed with a second analysis for all 137 antiferromagnets in our tests, so it is as sure as the calculated order and structure."}, "notes": ["The values leave out spin–orbit coupling.", "The remaining notes are on the crystal's structure and ground state.", "In our tests on oxides of divalent Mn or Ni, the gap in r²SCAN with a U was mostly too narrow, by up to 1.8 eV.", "r²SCAN+U can choose the wrong magnetic order, or give one to a crystal that really has none."], "structure": {"cell": {"a": 5.591, "c": 14.542}, "sites": [["Y", "3a", 0, 0, 0], ["Y", "3a", 0, 0, 0.4978], ["Mn", "3a", 0, 0, 0.2219], ["Sn", "3a", 0, 0, 0.7125], ["O", "9b", 0.05, 0.3446, 0.7791], ["O", "9b", 0.0592, 0.689, 0.283]], "relaxed_in": "r²SCAN+U (U = 1.7 eV on Mn)", "starting_structure": "a calculated one from the Alexandria database"}, "values": {"is_altermagnet": false, "largest_spin_moment_within_a_sphere_μB": 4.19}, "ground_state": {"method": "r²SCAN+U", "program": "dft", "energy_above_hull_meV_per_atom": 59, "magnetic_order": "antiferromagnetic"}, "notes_on_the_results": {"notes": ["In the calculated order, spins are opposed in 2/3 of the Mn–Mn pairs at 5.59 Å and in 2/3 at 5.82 Å. The real crystal's pattern can be another.", "It isn't an altermagnet, since a translation takes one spin's atoms to the other's, which makes the two spins' bands the same at every k-point. None of the orders that were searched is one."]}}